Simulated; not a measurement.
{"formula": "FrLiBeF4", "space_group": "P2_1/c", "property": "relaxed structure and formation energy", "method": {"name": "r²SCAN", "program": "dft", "known_error": "On oxides and halides in our tests, it missed measured formation enthalpies by 0.07 eV per atom and volumes by 1% on average."}, "notes": ["The values with spin–orbit coupling rest on a further run, with no atom moved. All the others leave it out.", "The hull is built from a list of measured and predicted phases of these elements, in the same method. Most of those were relaxed by a learned potential and then loosely by DFT, which in a few left the potential's cell as it was.", "A label such as F1 counts that element's sites, in the structure's order.", "The formation energy is relative to bcc Fr (a calculated form, as the solid has never been made), bcc Li, hcp Be and F₂ molecules.", "Our list of phases has no other structure of this formula, so none was compared.", "Nearly all the compounds of Fr from which the hull is built are copies of like elements' compounds, so a missing competing phase is likelier than usual.", "Francium has no stable isotope, so this crystal is radioactive.", "The gap of a halide in r²SCAN is typically 25 to 35% too narrow, by our tests."], "structure": {"cell": {"a": 5.429, "b": 8.771, "c": 10.843, "beta": 119.72}, "sites": [["Fr", "4e", 0.0271, 0.001, 0.2752], ["Li", "4e", 0.3369, 0.6848, 0.5813], ["Be", "4e", 0.3275, 0.2001, 0.0828], ["F", "4e", 0.0218, 0.2406, 0.4831], ["F", "4e", 0.3314, 0.0239, 0.0809], ["F", "4e", 0.4267, 0.2447, 0.736], ["F", "4e", 0.472, 0.7368, 0.9688]], "relaxed_in": "r²SCAN", "before_relaxation": {"source": "a guess, made by putting other elements into another crystal's structure, with its cell estimated from like compounds, by learned potentials and a fit to DFT's volumes", "space_group": "P2_1/c", "cell": {"a": 5.404, "b": 8.904, "c": 10.745, "beta": 119.79}, "sites": [["Fr", "4e", 0.0203, 0.0008, 0.2686], ["Li", "4e", 0.3332, 0.687, 0.5831], ["Be", "4e", 0.3332, 0.1975, 0.0826], ["F", "4e", 0.0301, 0.2453, 0.4661], ["F", "4e", 0.3362, 0.0217, 0.0834], ["F", "4e", 0.4002, 0.2466, 0.7345], ["F", "4e", 0.4351, 0.7422, 0.9523]]}}, "values": {"formation_energy_eV_per_atom": -3.316, "energy_above_hull_meV_per_atom": 0, "band_gap_eV": 7.41, "gap_is_direct": false, "least_direct_gap_eV": 7.45, "density_g_per_cm3": 4.67, "volume_Å3_per_atom": 16.02, "magnetic_order": "none", "formation_energy_with_spin_orbit_eV_per_atom": -3.316, "band_gap_with_spin_orbit_eV": 7.36, "least_direct_gap_with_spin_orbit_eV": 7.4, "dimensions_of_bonding": 3, "is_polar": false, "nearest_neighbours_Å": {"Be–F": 1.55, "Li–F": 1.82, "Fr–F": 3.09}, "neighbours": {"Fr": "11 F at 3.09 to 3.54 Å [2 more F at 3.72 to 3.80 Å]", "Li": "4 F (1 at 1.82, 2 at 1.83 and 1 at 1.84 Å) [LiF₄ tetrahedron]", "Be": "4 F at 1.55 Å [BeF₄ tetrahedron]", "F1": "1 Be at 1.55 Å, 1 Li at 1.83 Å and 3 Fr (1 at 3.09, 1 at 3.48 and 1 at 3.52 Å)", "F2 and F4": "1 Be at 1.55 Å, 1 Li at 1.83 to 1.84 Å and 3 Fr at 3.09 to 3.54 Å", "F3": "1 Be at 1.55 Å, 1 Li at 1.82 Å and 2 Fr at 3.23 and 3.28 Å"}, "shortest_distances_of_other_pairs_Å": {"Li–Be": 3.12, "Fr–Li": 3.65, "Fr–Be": 3.67}, "lowest_mixture_of_other_formulas": [{"formula": "FrBe2F5", "space_group": "P4_132", "share_of_atoms": 0.381, "formation_energy_eV_per_atom": -3.427, "structure_is_by_analogy": true}, {"formula": "Fr2BeF4", "space_group": "Pnma", "share_of_atoms": 0.333, "formation_energy_eV_per_atom": -3.257, "structure_is_by_analogy": true}, {"formula": "LiF", "space_group": "Fm-3m", "share_of_atoms": 0.286, "formation_energy_eV_per_atom": -3.171, "structure_is_from": "the Materials Project"}], "energy_above_that_mixture_meV_per_atom": -19}, "notes_on_the_results": {"notes": ["DFT reaches this structure both by itself and after a learned potential has taken the relaxation's first steps. No distortion of lower symmetry was looked for, except any that an order of spins or orbitals brings, so the crystal may be unstable against one.", "Through its 4 F, Li shares corners with 4 Be. Through its 4 F, Be shares corners with 4 Li. That count leaves out Fr.", "The relaxed crystal is itself among the listed phases, one built by analogy with a form of CsLiBeF₄.", "No moments survive from a start with parallel spins.", "The band gap is indirect, from a point near k = (0.5, 0, −0.42) to Γ. The least direct gap lies at Γ. Here k is in the reciprocal axes of the conventional cell."]}, "run_times": {"relaxation_and_ground_state": ["The learned potential PET-MAD, first guess at the structure, which DFT may not use (28 atoms): 12 s on 4 vCPUs (AMD EPYC).", "r²SCAN single point, 3 runs (28 atoms): from 23 s (90 k-points) to 40 s (24 k-points, spin-polarised) on 16 vCPUs (Intel Xeon), summing to 93 s.", "r²SCAN single point (28 atoms, 16 k-points): 49 s on 4 vCPUs (Intel Xeon).", "r²SCAN relaxation, 2 runs (28 atoms): 59 s (16 k-points, 7 steps) and 5.6 min (24 k-points, 21 steps) on 16 vCPUs (Intel Xeon).", "r²SCAN single point with band energies, 3 runs (28 atoms, 24 k-points): from 11 s (bands at 11 k-points) to 28 s (bands at 47 k-points) on 16 vCPUs (Intel Xeon), summing to 53 s.", "r²SCAN+SOC single point with band energies (28 atoms, 16 k-points, bands at 13 k-points): 2.6 min on 16 vCPUs (Intel Xeon).", "Together these used 3.2 vCPU-hours."]}}